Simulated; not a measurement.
{"formula": "Ba2AgAl", "space_group": "R3m", "property": "orbital make-up of the electronic states", "method": {"name": "r²SCAN+rVV10, with Löwdin's projections of the states", "program": "our DFT code", "known_error": "In our tests on 61 crystals, our DFT code and VASP agreed within 0.05 eV on a centre and 1 point on a share nine times in ten, but another choice of orbitals often changes a share by 10 to 60% of itself, and typically moves a centre by 0.1 eV, or by 0.3 for an early metal's d and 0.7 for a metal's p."}, "notes": ["Our DFT code projects the states on free atoms' orbitals, made orthogonal by Löwdin's method, and our own script averages over energy, so counts and shares are approximate.", "The remaining notes are on the crystal's structure and ground state.", "r²SCAN+rVV10 can give a metal moments that are too large, or that the real one lacks, and can choose the wrong order."], "caution": "The crystal's structure or ground state is in some doubt; see the notes after the results.", "values": {"filled_shells": null, "shares_at_the_fermi_level_percent": null}, "structure": {"cell": {"a": 4.755, "c": 24.969}, "sites": [["Ba", "3a", 0, 0, 0], ["Ba", "3a", 0, 0, 0.1714], ["Ag", "3a", 0, 0, 0.4188], ["Al", "3a", 0, 0, 0.7524]], "relaxed_in": "r²SCAN+rVV10", "starting_structure": "a calculated one from the Alexandria database"}, "ground_state": {"method": "r²SCAN+rVV10", "program": "our DFT code", "energy_above_hull_meV_per_atom": 66, "magnetic_order": "ferromagnetic", "kind_of_order_is_decided_in_this_method": false}, "notes_on_the_results": {"notes": ["A run for this analysis departs from the ground state's: a moment differs by 0.16 μB. So one of the two isn't converged, or they are in different states. For that reason its figures, which follow, don't count as the crystal's values. Filled states per atom, of the shells that this analysis covers, with their centre, and in brackets their mean energies around the 10% and the 90% mark: Ba 5p, 6.0 electrons at −14.44 eV (−14.58 to −14.33); Ag 4d, 9.8 electrons at −5.22 eV (−5.73 to −4.77); Al 3p, 3.1 electrons at −1.47 eV (−5.54 to −0.32). Energies are from the Fermi level, and states are counted down to −12 eV, or −17 for Ba 5p and Al 3p. A shell may have gaps between its marks, and a little weight in a distant band can pull either one far out.", "A run for this analysis departs from the ground state's: a moment differs by 0.16 μB. So one of the two isn't converged, or they are in different states. For that reason its figures, which follow, don't count as the crystal's values. States at the Fermi level, per eV and per atom of each element: Ba 5d 0.584, Ag 4d 0.032 and Al 3p 0.597. So the states there are 53% Ba 5d, 1% Ag 4d, 27% Al 3p and 19% in other orbitals. The d shell of Ba is wide enough to take in part of its neighbours' states, so its share can be too high. All the states, of both spins, per eV and atom: 0.556 at the Fermi level. Below it they average 0.431 over 0.3 eV and 0.663 over 1.5 eV, and above it 1.500 and 1.193. Within 1.5 eV of the Fermi level, and averaged over about 0.1 eV, that density is highest (1.85) at +0.55 eV, and stays above half of that from +0.43 to +0.93 eV. It is lowest (0.24) at the lower end of that range.", "The remaining notes are on the crystal's structure and ground state.", "The magnetic order is undecided, since no order with opposed spins was tried."]}, "run_times": {"this_property": ["Our DFT code, r²SCAN+rVV10 single point with density of states, 8 runs (4 atoms, 16×16×16 k-mesh for the density of states, spin-polarised): from 1.7 min (9×9×9 k-mesh) to 4.0 min (13×13×13 k-mesh) on 16 vCPUs (AMD EPYC), summing to 22 min.", "Of these, the runs added for the analysis of the shells (methods run: r²SCAN+rVV10) used 3.0 vCPU-hours.", "Of these, the runs added for the analysis of the Fermi level (methods run: r²SCAN+rVV10) used 2.9 vCPU-hours.", "A calculation may also rest on runs that weren't added for it."]}}